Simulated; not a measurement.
{"formula": "CuMg4O5", "space_group": "C2/m", "property": "effective masses", "method": {"name": "r²SCAN without spin–orbit coupling or phonons, as the bare bands' conductivity masses, averaged over each edge's carriers at 300 K", "program": "The DFT code and BoltzTraP2 26.3.1", "known_error": "We have no test on magnets or on bands as narrow as its electrons' and holes', whose masses depend strongly on the functional, and whose real carriers often hop as small polarons."}, "notes": ["A carrier's mass is the harmonic mean over directions.", "The distance to the next band is the least at one k-point, among the states within 0.1 eV of the edge.", "The moments are held in their order, which a real crystal may have lost at 300 K. Another order, even of nearly the same energy, can halve or double a heavy mass.", "Values are capped at 50 mₑ. A heavier mass is only rough, and the interpolation's noise can make it far too light.", "The magnetic cell is 4 times as large as the crystal's primitive cell. That folds the bands, so the next band can be the same one, brought from another wavevector.", "The remaining notes are on the crystal's structure and ground state.", "r²SCAN can choose the wrong magnetic order, or give one to a crystal that really has none."], "caution": "Some of these results are doubtful; see the notes after them.", "values": {"electron_mass_mₑ": 3.8, "electron_masses_by_direction_mₑ": {"along b": 1.3, "at 13° from [10−1]": 36, "at 24° from the normal to the ab plane": "over 50"}, "electron_density_of_states_mass_mₑ": 12, "effective_density_of_conduction_states_at_300_K_per_cm3": 1.1e+21, "distance_to_the_next_conduction_band_of_its_spin_eV": 0.0, "hole_mass_mₑ": 7.1, "hole_masses_by_direction_mₑ": {"along b": 2.9, "at 4° from the normal to the ab plane": 15, "at 4° from a": "over 50"}, "hole_density_of_states_mass_mₑ": 9.7, "effective_density_of_valence_states_at_300_K_per_cm3": 7.6e+20, "distance_to_the_next_valence_band_of_its_spin_eV": 0.06}, "structure": {"cell": {"a": 15.136, "b": 4.151, "c": 3.013, "beta": 97.67}, "sites": [["Cu", "2a", 0, 0, 0], ["Mg", "4i", 0.2007, 0, 0.2177], ["Mg", "4i", 0.3995, 0, 0.3806], ["O", "2b", 0, 0.5, 0], ["O", "4i", 0.1038, 0, 0.6681], ["O", "4i", 0.2999, 0, 0.7848]], "relaxed_in": "r²SCAN", "starting_structure": "a calculated one from the Alexandria database"}, "ground_state": {"method": "r²SCAN", "program": "dft", "energy_above_hull_meV_per_atom": 37, "magnetic_order": "antiferromagnetic"}, "notes_on_the_results": {"notes": ["Electrons: 1.31 mₑ along b, 35.6 at 13° from [10−1] and 180 at 24° from the normal to the ab plane, with a harmonic mean of 3.78. Their density-of-states mass, with all bands and valleys, is 12.5 mₑ. At the edge's own wavevector, the next band of its spin lies 0.02 eV higher. Among the states within 0.1 eV of the edge, that vertical distance falls to zero.", "Holes: 2.93 mₑ along b, 15.0 at 4° from the normal to the ab plane and 69 at 4° from a, with a harmonic mean of 7.10. Their density-of-states mass, with all bands and valleys, is 9.70 mₑ. At the edge's own wavevector, the next band of its spin lies 0.09 eV lower. Among the states within 0.1 eV of the edge, that vertical distance falls to about 0.06 eV.", "The gap of these bands, 1.13 eV, is well under HSE06's, 3.63, but HSE06 can overstate the gaps of such compounds, so either may be the nearer.", "The remaining notes are on the crystal's structure and ground state.", "The crystal's relaxation began in space group Immm with 10 atoms in the primitive cell, and didn't keep that symmetry.", "Against the structure on which the magnetic orders were first compared, the lowest one's relaxation strains the crystal by up to 4.4% and shifts atoms by up to 0.19 Å.", "Without a U, the gap in r²SCAN of a compound with moments on an open d shell can be several times too narrow."]}, "run_times": {"this_property": ["r²SCAN single point with band energies, 6 runs (40 atoms, 120 k-points, spin-polarised): from 33 s (bands at 1 k-point) to 2.2 min (bands at 320 k-points) on 16 vCPUs (AMD EPYC), summing to 9.8 min.", "BoltzTraP2, band interpolation and Boltzmann transport (40 atoms, 8 bands, 614 irreducible k-points): 7 s on 4 vCPUs (AMD EPYC).", "Together these used 2.6 vCPU-hours."]}}